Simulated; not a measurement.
{"material": "amorphous Co₇₃B₁₆Hf₆Si₅", "nominal_atomic_percent": {"B": 16.0, "Co": 73.0, "Hf": 6.0, "Si": 5.0}, "how_its_cells_were_made": "The learned potential PET-OMat-S 1.0 cooled 4 melts of about 100 atoms (starting temperature 2500 to 2800 K) at 69 to 76 K/ps, with its pressure corrected to DFT's, to 45% of their starting temperature, and then to 300 K in a few ps. VASP, in r²SCAN at one k-point, with collinear spin from a ferromagnetic start, then relaxed each glass's atoms and volume at 0 K. So fast a quench leaves more disorder than a real glass has, and the composition may really crystallise or unmix.", "cell": "Number 2 of 4. One cell's values scatter about the glass's.", "atoms_in_the_cell": {"B": 16, "Co": 74, "Hf": 6, "Si": 5}, "structure": {"method": "A learned potential's quench, relaxed in r²SCAN by VASP.", "cubic_cell_side_angstrom": 10.208, "positions_angstrom": {"B": [[9.11, 0.31, 4.73], [2.04, 1.24, 5.52], [9.76, 7.73, 7.82], [9.03, 2.31, 7.14], [3.66, 7.27, 8.67], [9.75, 7.56, 5.97], [0.22, 5.33, 2.71], [4.02, 3.99, 7.86], [6.5, 5.4, 7.23], [7.28, 10.17, 9.89], [1.03, 2.67, 5.05], [4.62, 5.56, 2.1], [9.65, 4.37, 5.42], [2.24, 1.91, 9.99], [7.12, 8.91, 6.93], [7.29, 3.6, 0.05]], "Co": [[0.89, 3.28, 2.79], [4.27, 9.49, 1.91], [4.56, 5.8, 7.71], [0.67, 1.08, 3.88], [2.89, 2.81, 3.93], [0.99, 6.1, 0.97], [5.38, 8.91, 5.94], [6.96, 2.51, 6.93], [0.47, 1.55, 1.18], [9.79, 7.64, 2.41], [7.2, 0.5, 5.88], [1.55, 3.68, 0.58], [3.81, 0.28, 6.25], [4.85, 1.65, 2.72], [9.52, 6.3, 4.46], [2.22, 1.09, 7.8], [0.31, 8.13, 10.18], [9.52, 6.34, 9.28], [3.46, 7.21, 2.13], [1.25, 4.67, 4.72], [2.78, 8.05, 0.09], [5.25, 7.77, 3.73], [9.1, 9.97, 2.46], [0.23, 1.97, 8.97], [2.36, 3.27, 8.55], [7.28, 1.01, 3.59], [9.04, 9.26, 6.55], [5.89, 0.02, 8.04], [1.48, 7.02, 5.64], [7.8, 4.68, 5.87], [7.05, 3.02, 2.09], [1.81, 10.2, 9.95], [0.22, 8.83, 4.46], [6.45, 1.91, 9.25], [0.45, 9.63, 8.22], [8.36, 1.81, 0.39], [8.52, 3.61, 8.62], [0.47, 3.38, 6.85], [4.55, 2.06, 7.78], [4.14, 0.65, 9.99], [0.19, 0.97, 6.37], [5.31, 4.08, 6.11], [6.74, 9.33, 2.22], [8.51, 5.96, 1.71], [8.16, 8.21, 0.85], [1.54, 6.82, 3.36], [3.12, 8.42, 4.36], [9.35, 4.01, 0.82], [8.11, 8.66, 8.76], [5.97, 4.04, 8.62], [5.65, 8.88, 10.12], [10.07, 5.76, 6.9], [5.67, 7.83, 8.05], [6.13, 0.96, 1.06], [7.97, 6.96, 6.97], [6.22, 4.87, 1.19], [5.88, 6.66, 5.83], [3.51, 9.33, 8.32], [8.94, 4.21, 3.5], [8.95, 2.39, 5.14], [2.72, 1.55, 1.78], [2.59, 5.54, 9.55], [2.27, 5.25, 7.08], [2.91, 3.03, 6.21], [3.04, 0.42, 3.94], [6.05, 7.23, 1.64], [4.59, 6.35, 0.03], [4.91, 3.87, 3.2], [4.99, 1.91, 5.13], [2.66, 4.84, 2.32], [1.74, 9.33, 6.25], [8.38, 0.81, 8.27], [3.53, 7.65, 6.62], [1.59, 7.39, 8.17]], "Hf": [[3.68, 5.64, 4.74], [7.78, 8.41, 4.45], [1.55, 9.33, 2.13], [6.73, 5.61, 3.64], [4.29, 3.37, 0.36], [7.1, 6.17, 9.48]], "Si": [[6.82, 3.07, 4.5], [9.54, 10.11, 0.05], [9.08, 2.09, 2.68], [0.49, 4.51, 8.9], [5.35, 10.04, 4.05]]}}, "density": {"method": "The volume that VASP's r²SCAN gave after the learned potential's quench.", "known_error": "Against 31 measured amorphous metals it was 3% high on average, and its root-mean-square error in a change was 9%.", "g_per_cm3": 8.97}}